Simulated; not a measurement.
{"formula": "Cu(HSeO3)2·2H2O", "space_group": "P2_1/c", "property": "refractive index and optical absorption", "method": {"name": "r²SCAN+rVV10 by independent particles, moved to HSE06's gap, without excitons, local fields, phonons or spin–orbit coupling", "program": "dft", "known_error": "We have no test on magnets, and in our tests on 54 other crystals with direct gaps over 1.2 eV, it missed the refractive index measured below the gap by 3% on average."}, "notes": ["The onsets share the error of HSE06's gap. In our tests on nine magnetic oxides of copper, HSE06's gap was always wider than the measured one, by 1.4 eV on average.", "Coordinates of k are in the reciprocal axes of the conventional cell.", "The remaining notes are on the crystal's structure and ground state.", "Without a U, the gap in r²SCAN+rVV10 of a compound with moments on an open d shell can be several times too narrow.", "r²SCAN+rVV10 can choose the wrong magnetic order, or give one to a crystal that really has none."], "caution": "Some of these results are doubtful; see the notes after them.", "values": {"refractive_index_at_long_wavelengths": 1.75, "electronic_permittivity": 3.05, "refractive_index_at_589_nm": 1.77, "refractive_index_at_589_nm_by_polarisation": {"along b": 1.72, "along a": 1.76, "perpendicular to the ab plane": 1.83}, "birefringence_at_long_wavelengths": 0.096, "birefringence_at_589_nm": 0.105, "abbe_number": 38, "onset_of_direct_absorption_at_1_per_μm_eV": 4.07, "onset_above_band_gap_eV": 0.02, "onset_of_direct_absorption_at_10_per_μm_eV": 4.19, "direct_absorption_at_589_nm_per_μm": 0, "efficiency_of_an_ideal_solar_cell_0.5_μm_thick_by_direct_absorption_percent": 0.0}, "structure": {"cell": {"a": 6.176, "b": 6.095, "c": 9.068, "beta": 91.03}, "sites": [["Cu", "2a", 0, 0, 0], ["H", "4e", 0.2288, 0.0397, 0.4651], ["H", "4e", 0.3533, 0.199, 0.5719], ["H", "4e", 0.4109, 0.2309, 0.8375], ["Se", "4e", 0.2389, 0.7263, 0.2413], ["O", "4e", 0.1045, 0.5399, 0.6996], ["O", "4e", 0.208, 0.7215, 0.4264], ["O", "4e", 0.2753, 0.1917, 0.477], ["O", "4e", 0.5085, 0.668, 0.7488]], "relaxed_in": "r²SCAN+rVV10", "starting_structure": "a calculated one from the Materials Project"}, "ground_state": {"method": "r²SCAN+rVV10", "program": "dft", "energy_above_hull_meV_per_atom": 0, "magnetic_order": "antiferromagnetic"}, "notes_on_the_results": {"notes": ["Every transition is moved up by 2.13 eV, which makes the least direct gap 4.07 eV, as in HSE06. The band gap in HSE06 is 4.05 eV, and without phonons nothing is absorbed between the two.", "The transition across r²SCAN+rVV10's least direct gap, at the zone-boundary point k = (0.5, 0, −0.5), is forbidden or nearly so: its Kane energy 2|p|²/m is under 0.01 eV. No transition at that point up to 3.0 eV higher has a mean Kane energy of 1 eV.", "Some polarisation reaches 1 per μm at 4.07 eV, but from 4.32 to 4.52 eV none does, and only at 4.86 eV do they all. The first polarisation lies nearly perpendicular to the ab plane and the last along b, 90° apart. In between, the strongest absorption falls back to 0.00 per μm, at 4.40 eV.", "Up to 11 eV, the mean ε₂, smoothed by 0.1 eV, has peaks of 0.56 at 4.2 eV, 0.77 at 5.2 eV, 2.9 at 7.7 eV and 2.7 at 10.1 eV.", "The shift exceeds the gap that it corrects, so the strength of the absorption near the edge is uncertain. Where that absorption is strong, the index is uncertain too, even at long wavelengths. In a magnet one shift for all transitions is crude, and those within an ion's own shell, which colour many such crystals, are missing. Local fields would lower the index and the absorption most for light polarised perpendicular to its layers. In our tests on four layered semiconductors, that index less the one within the layers was 0.2 to 0.6 too high, so a large birefringence may be half the real one, and a small one many times too small or of the wrong sign.", "A weaker band lies below the main absorption, and the onset at 1 per μm may be either's."]}, "run_times": {"this_property": ["HSE06 single point with band energies (34 atoms, 24 k-points, bands at 6 k-points, spin-polarised): 1.9 min on 16 vCPUs (AMD EPYC).", "r²SCAN+rVV10 single point with independent-particle optics, 2 runs (34 atoms, 120 k-points, spin-polarised): 72 s (1 k-point for the optics, 45 empty bands) and 24 min (83 empty bands, k·p interpolation between the k-points) on 16 vCPUs (AMD EPYC).", "Together these used 7.3 vCPU-hours."]}}